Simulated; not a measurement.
{"formula": "S4N2", "space_group": "P4_2nm", "property": "relaxed structure and formation energy", "method": {"name": "r²SCAN+rVV10", "program": "dft", "known_error": "On crystals of molecules or chains in our tests, it missed measured formation enthalpies by 0.07 eV per atom and volumes by 3% on average. Its competing phases and elements may have used any of our builds. Put on one zero, their energies agreed within 0.13 meV per atom in nine of ten, but about one magnetic run in fifty ended in another state."}, "notes": ["A learned potential took the relaxation's first steps, and DFT finished it. No distortion of lower symmetry was looked for, except any that an order of spins or orbitals brings, so the crystal may be unstable against one.", "The hull is built from a list of measured and predicted phases of these elements, in the same method. Most of those were relaxed by a learned potential and then loosely by DFT, which in a few left the potential's cell as it was.", "The cohesive energy is relative to free atoms, and not to free molecules.", "A label such as S1 counts that element's sites, in the structure's order.", "Our list of phases has no other structure of this formula, so none was compared."], "caution": "Some of these results are doubtful; see the notes after them.", "structure": {"cell": {"a": 11.151, "c": 3.744}, "sites": [["N", "8d", 0.0713, 0.2449, 0], ["S", "4c", 0.1118, 0.1118, 0.0624], ["S", "4c", 0.3241, 0.3241, -0.0018], ["S", "8d", 0.1434, 0.6503, 0.3278]], "relaxed_in": "r²SCAN+rVV10", "before_relaxation": {"source": "a measured one from the Crystallography Open Database", "space_group": "P4_2nm", "cell": {"a": 11.25, "c": 3.836}, "sites": [["N", "8d", 0.0707, 0.2425, 0], ["S", "4c", 0.1115, 0.1115, 0.0616], ["S", "4c", 0.32, 0.32, 0.0091], ["S", "8d", 0.147, 0.6505, 0.3338]]}}, "values": {"formation_energy_eV_per_atom": 0.423, "energy_above_hull_meV_per_atom": 439, "cohesive_energy_eV_per_atom": 3.23, "band_gap_eV": 1.47, "gap_is_direct": false, "least_direct_gap_eV": 1.66, "density_g_per_cm3": 2.23, "volume_Å3_per_atom": 19.4, "magnetic_order": "none", "dimensions_of_bonding": 0, "is_polar": true, "nearest_neighbours_Å": {"N–S": 1.57, "S–S": 2.07}, "neighbours": {"N": "2 S at 1.57 and 1.66 Å (128° apart)", "S1": "2 N at 1.57 Å (122° apart)", "S2": "2 S at 2.07 Å (103° apart)", "S3": "1 N at 1.66 Å and 1 S at 2.07 Å (N–S–S 104°)"}, "lowest_mixture_of_other_formulas": [{"formula": "S", "share_of_atoms": 0.667}, {"formula": "N2", "space_group": "P4_2/mnm", "share_of_atoms": 0.333, "formation_energy_eV_per_atom": -0.047, "structure_is_from": "the Materials Project"}], "energy_above_that_mixture_meV_per_atom": 439}, "measured": ["Measured at an unlisted temperature: a = 11.250 Å and c = 3.836 Å (Small et al., Journal of the Chemical Society. Dalton Transactions, Inorganic Chemistry, page 2188, 1981; COD 4031496). The relaxed volume is 4.1% smaller. In the measured cell, the relaxed fractional coordinates put every atom within 0.08 Å of its measured place.", "Measured on S4N2 (phase not stated): density 2.21 g/cm³."], "notes_on_the_results": {"notes": ["The strongest bonds, judged by their lengths, form separate S₄N₂ groups, and the shortest contact between those is N–S at 2.93 Å.", "The formation energy is relative to N₂ molecules and orthorhombic S₈.", "No moments survive from a start with parallel spins.", "The band gap is indirect, from Γ to A. The least direct gap lies at A.", "In our tests on crystals of molecules, so narrow a gap in r²SCAN+rVV10 was typically 25 to 40% narrower than HSE06's, which may itself be too narrow."]}, "run_times": {"relaxation_and_ground_state": ["r²SCAN+rVV10 single point (24 atoms, 16 k-points, spin-polarised): 18 s on 4 vCPUs (Intel Xeon 6975P-C).", "r²SCAN+rVV10 relaxation, 2 runs (24 atoms): 25 s (16 k-points, 10 steps) and 27 s (80 k-points, 2 steps) on 4 vCPUs.", "r²SCAN+rVV10 single point with band energies, 2 runs (24 atoms, 24 k-points): 16 s (bands at 12 k-points) and 35 s (bands at 40 k-points) on 4 vCPUs.", "Together these used 8.1 vCPU-minutes."]}}